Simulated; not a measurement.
{"formula": "Ca5SeS4", "space_group": "C2/m", "property": "large polarons", "method": {"name": "r²SCAN, by Fröhlich's model and Feynman's solution of it, from the band masses, the Born charges and the vibrations at Γ", "program": "dft", "known_error": "In our tests on six simple semiconductors and halides, the electrons' coupling lay within 20% of the value that follows from measurements in five (listed by Devreese, arXiv:cond-mat/0004497) and was half of it in CuCl (whose measured phonon we took from memory), and holes, edges of d or f bands and compounds of Pb, Bi or Po weren't tested."}, "notes": ["Spin–orbit coupling is left out. Where an edge is made of the levels of Se, other than s levels, it can change that carrier's mass severalfold, and the other values change with the mass.", "Masses are in electron masses, at the polar phonons' energy from each band edge, and α is the Fröhlich coupling. The model leaves out short-range forces, which can trap a carrier whatever its α.", "Here k is in the reciprocal vectors of the cell that is given.", "The remaining notes are on the crystal's structure and ground state.", "The gap in r²SCAN is typically 20 to 30% too narrow, by our tests."], "structure": {"cell": {"a": 13.471, "b": 4.06, "c": 9.952, "beta": 119.5}, "sites": [["Ca", "2a", 0, 0, 0], ["Ca", "4i", 0.2022, 0, 0.805], ["Ca", "4i", 0.3968, 0, 0.6038], ["Se", "2c", 0, 0, 0.5], ["S", "4i", 0.2004, 0, 0.298], ["S", "4i", 0.4006, 0, 0.0993]], "relaxed_in": "r²SCAN", "starting_structure": "a calculated one from the Alexandria database"}, "values": {"electron_frohlich_coupling": null, "electron_polaron_binding_meV": null, "electron_polaron_mass_m_e": null, "hole_frohlich_coupling": 1.86, "hole_polaron_binding_meV": 78, "hole_polaron_mass_m_e": 1.1, "mean_longitudinal_polar_phonon_meV": 41}, "ground_state": {"method": "r²SCAN", "program": "dft", "energy_above_hull_meV_per_atom": 6, "magnetic_order": "none"}, "notes_on_the_results": {"notes": ["ε∞ is 4.69 and ε₀ is 10.9, and 1/ε∞ − 1/ε₀, as a mean over directions, is 0.122. The longitudinal polar modes that screen most lie at about 42 meV.", "Electrons, at the zone-boundary point k = (0.5, 0.5, 0): the conductivity mass is 0.42, and α uses ⟨√m⟩² = 0.47. Summed over the polar modes, α is 1.51, and with a mean phonon of 41 meV the length √(ħ/2mω) is 14.1 Å. The polaron is bound by 63.3 meV, and its mass is 0.58. With the band's anisotropy, the coupling adds to the polaron's mass, to first order, as α = 1.71 would in a round band. By direction and band, the masses run from about 0.31 to 1.4 or more, so one mass stands for them only roughly. None of these numbers for the electrons counts as a value, since in r²SCAN another valley at the zone-boundary point k = (1, 0, 0), or a flat stretch of the band, lies within 0.05 eV of their edge, and the model leaves that out.", "Holes, at Γ: the conductivity mass is 0.71, and α uses ⟨√m⟩² = 0.70. Summed over the polar modes, α is 1.86, and with a mean phonon of 41 meV the length √(ħ/2mω) is 11.5 Å. The polaron is bound by 78.1 meV, and its mass is 1.1. With the band's anisotropy, the coupling adds to the polaron's mass, to first order, as α = 2.12 would in a round band. By direction and band, the masses run from about 0.26 to 1.3 or more, so one mass stands for them only roughly.", "Each band within 0.12 eV of an edge is calculated out to 0.4 Å⁻¹ from it, and interpolated smoothly between the calculated directions. The conductivity mass is from the carriers' mean squared speed in those bands, by Boltzmann's weights. Their kT is set to two fifths of the phonons' energy, so that a parabolic band's current would be carried at that energy.", "For the coupling and the range of masses, a band is taken as a parabola in each direction, which understates α and the polaron's mass where it flattens further out. Where it doesn't reach the phonons' energy, the parabola is fitted where it comes nearest to that, and is rough. In the coupling, a split-off band counts by its Boltzmann factor at 300 K, or is left out if it's over 0.04 eV away and flat in some direction. A polaron's mass is the conductivity mass times the factor that Feynman's whole solution gives for the ellipsoid that best fits its band."]}, "run_times": {"this_property": ["r²SCAN DFPT Γ-point phonons, permittivity and Born charges with their ground state (10 atoms, 48 k-points, further k-points of its own for the field's response): 38 s on 16 vCPUs (AMD EPYC).", "r²SCAN single point with band energies, 2 runs (10 atoms, 48 k-points): 8 s (bands at 105 k-points) and 9 s (bands at 189 k-points) on 16 vCPUs (AMD EPYC).", "r²SCAN single point with band energies, 2 runs (10 atoms, 48 k-points, bands at 5 k-points): 8 to 9 s each on 4 vCPUs (AMD EPYC).", "Together these used 16 vCPU-minutes."]}}